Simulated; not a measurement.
{"formula": "Nb9PdAs7", "space_group": "P-6", "property": "surface energy and work function", "of": {"face": "(2 1 -3 0)", "terminations": ["NbAs (out of Nb2As), with As at 0.31 Å beneath it as cut", "Nb (out of Nb2As), with As at 0.22 Å beneath it as cut"]}, "method": {"name": "r²SCAN on a slab", "program": "dft", "known_error": "In our r²SCAN tests, work functions were 0.2 eV too low on average and up to 0.7 (37 faces of 16 crystals), and five elements' mean surface energies within 21% of measurement; compounds' are untested."}, "notes": ["The surface stress is rough: in our test on one face of a metal, it went from 0.8 to 1.9 N/m with the mesh and the thickness.", "The cut shares one plane's atoms unevenly between the two sides, and a face that ends in a whole plane can have very different values.", "The cut breaks 18.4 Nb–As (2.61 to 2.83 Å), 17.1 Nb–Nb (3.05 to 3.43 Å), 3.8 Nb–Pd (2.96 to 3.19 Å) and 1.9 Pd–As (2.53 to 2.76 Å) bonds per nm², for the two new faces together.", "The slab's two sides differ, so its energy and stress are their means, and any pair of numbers is in the order of the terminations.", "The slab is bare and stoichiometric. A learned potential (PET-OMat) chose its cut and starting positions, from which r²SCAN relaxed it, with its middle held. A reconstruction may have been missed, and no other thickness was tried."], "values": {"mean_surface_energy_J_per_m2": 1.8, "work_function_eV": [4.05, 4.14], "mean_tensile_surface_stress_averaged_over_directions_N_per_m": 0.0, "outer_atoms_move_out_from_slab_middle_A": [{"As": -0.15, "Nb": -0.23}, {"Nb": -0.22}]}, "structure": {"cell": {"a": 16.726, "c": 3.569}, "sites": [["Nb", "3j", 0.018, 0.4681, 0], ["Nb", "3j", 0.2064, 0.6707, 0], ["Nb", "3j", 0.3624, 0.34, 0], ["Nb", "3j", 0.4056, 0.1601, 0], ["Nb", "3j", 0.5782, 0.3786, 0], ["Nb", "3k", 0.0084, 0.3124, 0.5], ["Nb", "3k", 0.046, 0.1335, 0.5], ["Nb", "3k", 0.1312, 0.7787, 0.5], ["Nb", "3k", 0.2612, 0.1716, 0.5], ["Pd", "3k", 0.18, 0.5181, 0.5], ["As", "1a", 0, 0, 0], ["As", "1d", "1/3", "2/3", 0.5], ["As", "1f", "2/3", "1/3", 0.5], ["As", "3j", 0.0433, 0.8232, 0], ["As", "3j", 0.1396, 0.4005, 0], ["As", "3j", 0.2188, 0.0396, 0], ["As", "3k", 0.0706, 0.5986, 0.5], ["As", "3k", 0.4471, 0.2918, 0.5], ["As", "3k", 0.4902, 0.1122, 0.5]], "relaxed_in": "r²SCAN", "starting_structure": "a measured one from the Crystallography Open Database", "slab": {"atoms": 102, "thickness_A": 10.9, "surface_cell": {"a": 3.57, "b": 44.25, "gamma": 90.0}}}, "ground_state": {"method": "r²SCAN", "program": "dft", "energy_above_hull_meV_per_atom": 36, "magnetic_order": "none"}, "notes_on_the_results": {"notes": ["Another cut of this face gives 1.84 J/m², as the mean of its two sides."]}, "run_times": {"this_property": ["The learned potential PET-OMat, first guess at the structure, which DFT may not use (51 atoms): 12 s on 4 vCPUs (AMD EPYC).", "The learned potential PET-OMat, screening and relaxations of candidate slabs, 3 runs (at most 112 atoms): from 2.1 min (1 face) to 5.6 min (4 faces) on 16 vCPUs (AMD EPYC), summing to 9.8 min.", "r²SCAN relaxation in a fixed cell, 6 runs (cell with vacuum): from 2.4 min (51 atoms, 33 k-points, 7 steps) to 7.8 min (102 atoms, 22 k-points, 7 steps) on 16 vCPUs (AMD EPYC), summing to 34 min.", "r²SCAN single point, 9 runs: from 1.7 min (51 atoms, 64 k-points, cell with vacuum) to 9.9 min (102 atoms, 32 k-points, cell with vacuum) on 16 vCPUs, summing to 48 min.", "Together these used 24 vCPU-hours.", "These runs were for 6 cuts of its faces together."]}}